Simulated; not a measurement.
{"formula": "AcCrOsO6", "space_group": "P312", "property": "orbital make-up of the electronic states", "method": {"name": "r²SCAN+U (U = 1 eV on Cr), with Löwdin's projections of the states", "program": "our DFT code", "known_error": "In our tests on eleven compounds of Cr to Ni, VASP's U, which acts on other orbitals than our DFT code's, gave the d states 1 to 9 points more of the valence edge, in one made the lowest empty state another band's, and moved the d states' centre up by up to 0.4 eV and the anion's p down by up to 0.6 in the five where those were compared, while another choice of orbitals often changes a share by 10 to 60% of itself."}, "notes": ["Our DFT code projects the states on free atoms' orbitals, made orthogonal by Löwdin's method, and our own script averages over energy, so counts and shares are approximate.", "A shell's centre is the mean energy of the middle 80% of its filled states, over all its element's atoms, and its marks are the means around their 10% and 90% points. Its count includes its share of the bonds, so a formally empty shell has one too.", "What a shell has below the lowest energy that is counted, as in the 2s bands of N, O and F, is left out, so its count can be short.", "Energies are from the Fermi level, and states are counted down to −12 eV. A shell may have gaps between its marks, so its centre is a mean and needn't be a level. Weight in a distant band can pull a mark far out, and the centre too.", "The U lowers the filled states of the shell that it acts on and raises the empty ones, so these figures depend on its size.", "Densities of states are of both spins, and are converged to about 5%, except beside narrow peaks and in dips. Those at the Fermi level are averaged over about 0.1 eV, so beside a steep edge they take in its tail.", "The rest of the states lies in shells that aren't named, such as most elements' outer s, or in no orbital, as between the atoms. Most metals' empty p shells aren't projected on, so their neighbours' counts and shares take in part of that weight.", "The d shell of Ac is wide enough to take in part of the neighbours' states, so its weight in the filled states and at the Fermi level can be too high.", "The f shell of Ac is empty in the free atom, so its count is mixed in from other states, and its weight in the filled states and at the Fermi level depends much on the projection.", "These states are calculated without spin–orbit coupling, which would split Os 5d.", "The remaining notes are on the crystal's structure and ground state.", "The magnetic orders were compared without spin–orbit coupling, which is strong on Os, and can change which is lowest.", "r²SCAN+U can choose the wrong magnetic order, or give one to a crystal that really has none."], "caution": "The crystal's structure or ground state is in some doubt; see the notes after the results.", "structure": {"cell": {"a": 5.184, "c": 5.317}, "sites": [["Cr", "1a", 0, 0, 0], ["Ac", "1d", "1/3", "2/3", 0.5], ["Os", "1e", "2/3", "1/3", 0], ["O", "6l", 0.3394, 0.0497, 0.7977]], "relaxed_in": "r²SCAN+U (U = 1 eV on Cr)", "starting_structure": "a calculated one from the Alexandria database"}, "values": {"filled_shells": {"Cr 3d": {"electrons_per_atom": 4.0, "centre_eV": -2.81, "lower_mark_eV": -6.1, "upper_mark_eV": -0.8}, "Ac 6d": {"electrons_per_atom": 0.9, "centre_eV": -4.54, "lower_mark_eV": -6.9, "upper_mark_eV": -1.7}, "Ac 5f": {"electrons_per_atom": 0.4, "centre_eV": -3.92, "lower_mark_eV": -6.5, "upper_mark_eV": -1.6}, "Os 5d": {"electrons_per_atom": 5.1, "centre_eV": -5.3, "lower_mark_eV": -7.1, "upper_mark_eV": -0.5}, "O 2p": {"electrons_per_atom": 4.8, "centre_eV": -4.08, "lower_mark_eV": -6.7, "upper_mark_eV": -2.1}}, "states_at_the_fermi_level_per_eV_per_atom": 0.079, "mean_states_per_eV_per_atom_in_ranges_from_the_fermi_level": {"−1.5 to 0 eV": 0.37, "−0.3 to 0 eV": 0.27, "0 to 0.3 eV": 0.36, "0 to 1.5 eV": 0.3}, "shares_at_the_fermi_level_percent": {"O 2p": 43, "Os 5d": 42, "Cr 3d": 8, "Ac 6d": 2, "Ac 5f": 1, "the rest": 4}, "states_at_the_fermi_level_per_eV_per_atom_of_its_element": {"Cr 3d": 0.059, "Ac 6d": 0.012, "Ac 5f": 0.006, "Os 5d": 0.3, "O 2p": 0.052}}, "ground_state": {"method": "r²SCAN+U", "program": "our DFT code", "energy_above_hull_meV_per_atom": 19, "magnetic_order": "antiferromagnetic"}, "notes_on_the_results": {"notes": ["Within 1.5 eV of the Fermi level the density of states, per eV and atom and averaged over about 0.1 eV, is highest (0.88) at −1.10 eV. It stays above half of that from −1.23 to −0.78 eV. Unaveraged, it is under 0.002, as in a gap or a very light band, from about −1.98 to −1.27 eV.", "The remaining notes are on the crystal's structure and ground state.", "In its magnetic order, a distortion strains the crystal by up to 1.8% and shifts atoms by up to 0.04 Å, which is averaged out in the structure that is given.", "The electrons with a U may settle in several states, and this is the lowest that a search found in this cell.", "The crystal comes out as a metal with its U, which suits insulators: a U favours moments, and an order of charges or orbitals that would open a gap can be missed."]}, "run_times": {"this_property": ["Our DFT code, r²SCAN+U single point with density of states (18 atoms, 200 k-points, 1,400-point k-mesh for the density of states, spin-polarised): 12 min on 16 vCPUs (Intel Xeon)."]}}